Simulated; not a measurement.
{"formula": "AlSb2Te2BrCl4", "space_group": "C2/c", "property": "refractive index and optical absorption", "method": {"name": "r²SCAN+rVV10 by independent particles, moved to HSE06's gap, without excitons, local fields, phonons or spin–orbit coupling", "program": "dft", "known_error": "In our tests on 54 crystals with direct gaps over 1.2 eV, it missed the refractive index measured below the gap by 3% on average, while Abbe numbers were about a quarter too high, and absorption near the edge was often only half the measured."}, "notes": ["Local fields would lower the index and the absorption most for light polarised perpendicular to its layers. In our tests on four layered semiconductors, that index less the one within the layers was 0.2 to 0.6 too high, so a large birefringence may be half the real one, and a small one many times too small or of the wrong sign. If p, d or f levels of Sb and Te form a band edge, spin–orbit coupling mixes them, which can brighten a weak or forbidden transition, though not one that parity forbids, and can shrink the spread between polarisations.", "The onsets share the error of HSE06's gap. In our tests on 150 semiconductors to which it gave 1 to 4 eV, HSE06 missed the measured gap by 0.3 eV on average, and was up to about 1 eV too narrow in ionic ones.", "The remaining notes are on the crystal's structure and ground state.", "With spin–orbit coupling a gap in r²SCAN+rVV10 is usually too narrow, so it needn't be nearer the real one than the gap without."], "caution": "Some of these results are doubtful; see the notes after them.", "structure": {"cell": {"a": 21.195, "b": 8.326, "c": 13.257, "beta": 98.77}, "sites": [["Al", "8f", 0.232, 0.1246, 0.1726], ["Sb", "8f", 0.0602, 0.3725, 0.1095], ["Sb", "8f", 0.0649, 0.1222, 0.6089], ["Te", "8f", 0.0714, 0.1266, 0.957], ["Te", "8f", 0.0768, 0.3764, 0.462], ["Br", "4e", 0, 0.1249, 0.25], ["Br", "4e", 0, 0.6248, 0.25], ["Cl", "8f", 0.1675, 0.3698, 0.7759], ["Cl", "8f", 0.1714, 0.1178, 0.2872], ["Cl", "8f", 0.2051, 0.3417, 0.0863], ["Cl", "8f", 0.211, 0.0861, 0.5784]], "relaxed_in": "r²SCAN+rVV10", "starting_structure": "a measured one from the Crystallography Open Database"}, "values": {"refractive_index_at_long_wavelengths": 2.74, "electronic_permittivity": 7.5, "refractive_index_at_589_nm": 3.23, "refractive_index_at_589_nm_by_polarisation": {"at 20° from a": 2.71, "at 12° from c": 3.15, "along b": 3.75}, "birefringence_at_long_wavelengths": 0.425, "birefringence_at_589_nm": 1.032, "abbe_number": null, "onset_of_direct_absorption_at_1_per_μm_eV": 1.75, "onset_above_band_gap_eV": 0.58, "onset_of_direct_absorption_at_10_per_μm_eV": 2.49, "direct_absorption_at_589_nm_per_μm": 3.5, "efficiency_of_an_ideal_solar_cell_0.5_μm_thick_by_direct_absorption_percent": 16.2}, "ground_state": {"method": "r²SCAN+rVV10", "program": "dft", "energy_above_hull_meV_per_atom": 0, "magnetic_order": "none"}, "notes_on_the_results": {"notes": ["Every transition is moved up by 0.34 eV, which makes the least direct gap 1.16 eV, as in HSE06. That is also its band gap.", "The transition across r²SCAN+rVV10's least direct gap, at Γ, is forbidden or nearly so: its Kane energy 2|p|²/m is under 0.01 eV. The first transition at that point whose mean Kane energy is 1 eV or more lies 0.59 eV higher.", "Direct absorption that is under 1 per μm, but can still matter in a thick piece, begins at the least direct gap of 1.16 eV.", "Some polarisation reaches 1 per μm at 1.72 eV, and at 1.99 eV all of them do, a spread of 0.27 eV. The first polarisation lies along c and the last perpendicular to the bc plane, 88° apart.", "Up to 8 eV, the mean ε₂, smoothed by 0.1 eV, has peaks of 8.2 at 2.8 eV and 12 at 4.1 eV.", "Light of 589 nm lies above the direct gap, so the index there is the real part of a complex one, which we haven't tested and which can change fast with the wavelength. The mean index rises by 0.6590 from 656 to 486 nm, for an Abbe number of 3.4, which doesn't count, since the crystal absorbs at or near those wavelengths.", "Sunlight (AM1.5G) offers 41.8 mA/cm² above the band gap of 1.16 eV, of which a film 500 nm thick on a mirror, with no reflection at its front, absorbs 20.7. With only the radiative loss of a perfect absorber with that gap, a film's efficiency would be 16.2%.", "Spin–orbit coupling, which is left out, narrows the least direct gap by 0.21 eV, and may move the onsets by as much. The absorption at 589 nm could then be much stronger.", "The remaining notes are on the crystal's structure and ground state.", "The ground state's band edges weren't searched for again with spin–orbit coupling, so its gap with that may be too wide.", "At its size, the gap in r²SCAN+rVV10 is typically 20 to 40% too narrow, by our tests, and can be under half the real one."]}, "run_times": {"this_property": ["HSE06 single point with band energies (40 atoms, 6 k-points, bands at 6 k-points): 62 s on 32 vCPUs (AMD EPYC).", "r²SCAN+rVV10 single point with independent-particle optics (40 atoms, 30 k-points, 403 bands, k·p interpolation between the k-points): 2.4 min on 16 vCPUs (AMD EPYC).", "r²SCAN+rVV10 single point with independent-particle optics (40 atoms, 30 k-points, 1 k-point for the optics, 62 empty bands): 61 s on 16 vCPUs (AMD EPYC).", "Together these used 88 vCPU-minutes."]}}